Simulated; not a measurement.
{"material": "amorphous SiO₂/largely crystalline HfO₂ with an oxide layer of 50% B and 50% Ra", "family": "dipole layers between amorphous silica and largely crystalline hafnia", "design": {"dopant": "Ra", "codopant": "B", "share": 50}, "added_cations_1e14_per_cm2": {"B": 3.63, "Ra": 3.63}, "method": "Learned potentials made this structure. NEP89 quenched the two films, and PET-MAD relaxed them, and then, with every mass set to 25 u, melted the middle of the stack at 5000 K, held it at 3200 K for 4.5 ps, cooled it to 1400 K in 9 ps and then to 100 K, and relaxed it. r²SCAN at 500 eV (PAW, Γ point, dipole correction) then relaxed it for up to 12 steps, towards 0.12 eV/Å. Atoms tagged 0 stayed where the potentials put them, and those tagged 2 moved as one body. The undoped stacks' and crystalline oxides' values were calculated beforehand in the DFT code, with the same PAW files. A threshold shift is the vacuum step of a blank, which is the same stack with a layer of HfO₂, less this stack's.", "check_against_measurements": "This method missed its check: for six elements, differences between mean shifts were 0.32 V off, where 0.25 was allowed and predicting no change gives 0.44. That supports a large change's direction, and not its size. The other quantities are unchecked. No measured shift was compared for B. No measured shift was compared for Ra.", "limits": "There is no silicon channel, gate metal or fixed charge, and the layer was put at the interface by hand. The potentials have no explicit long-range electrostatics. PET-MAD's energies favour large dipoles more than r²SCAN's do, so it probably exaggerates differences between layers. The slab's free faces can set its gap. The melt's height is fixed by an assumed volume for each oxide, which the added thickness mostly repeats.", "note": "This is one small glass. Its step scatters from glass to glass by 0.6 to 1.2 V, depending on the layer, so only the mean of many is a prediction. A state's shares are as the DFT code divides it among the atoms, and another division would give other shares.", "zero_of_the_shifts": "The blank only adds HfO₂ to HfO₂, which should shift nothing, yet its vacuum step lies 0.26 ± 0.05 V from that of the stack with no layer, for an unknown cause. So the zero of these shifts is unsure by about that much, and those from the blank were mostly more negative than the measured ones.", "threshold_shift_of_all_cells_V": {"mean": -0.933, "standard_error": 0.08, "cells": 128, "mean_from_the_stack_with_no_layer": -0.669}, "r2SCAN": {"vacuum_step_hafnia_less_silica_eV": 0.366, "slab_gap_eV": 3.016, "highest_filled_state_shares": {"Si": 0.0, "O": 0.92, "Hf": 0.01, "Ra": 0.05, "B": 0.02}, "lowest_empty_state_shares": {"Si": 0.26, "O": 0.69, "Hf": 0.0, "Ra": 0.02, "B": 0.02}, "threshold_shift_V": -1.892, "largest_force_left_eV_per_angstrom": 0.121, "dopants": {"B": {"effective_coordination_number": 2.94, "oxygen_bond_angstrom": 1.376, "share_of_its_oxygens_on_Si": 0.25, "share_of_its_oxygens_on_Hf": 0.58}, "Ra": {"effective_coordination_number": 5.82, "oxygen_bond_angstrom": 2.813, "share_of_its_oxygens_on_Si": 0.27, "share_of_its_oxygens_on_Hf": 0.64}}, "Si_O_Si_bridges": 46, "oxygens_on_one_Si": 4, "O_O_bonds": 0}, "structure_from_the_learned_potentials": {"cell_angstrom": [10.5, 10.5, 30.0], "elements": "Si Si O O Si O Si O Si Si O O O O O O Si O O Si O O Si O O O O O Si O O O O Si O O Si Si O O Si O Si Si O O Si Si O O O O O O Si O O O O O O O Si O O Si O Si Si O O Si O O O Hf Hf O Hf Hf O Hf Hf O O O O O O Hf O O O O O O O O O Hf Hf O O O Hf Hf O O O Hf O O O O Hf O Hf O O Hf Hf O Hf Hf Hf Hf O O O O O Hf O Hf O O O O O Hf O O O Hf O O Ra O Ra O O O Ra O O O B B Ra B B O", "tags": "101011110001111000100001101100000001100111100011101010011100011000010001112212221112122122111221222121121112122221211122121121211122221121211122111111111111111111", "positions_angstrom": [[10.245, 3.722, 12.249], [3.743, 7.962, 6.539], [9.943, 7.721, 13.566], [6.683, 7.696, 8.434], [9.491, 6.639, 12.536], [1.229, 7.896, 9.84], [6.151, 9.467, 12.418], [2.721, 5.629, 9.623], [7.82, 4.75, 7.592], [2.595, 2.684, 7.868], [5.491, 1.182, 6.705], [2.519, 0.771, 13.056], [5.555, 5.126, 12.89], [5.09, 10.498, 13.177], [5.992, 9.782, 10.818], [7.615, 5.301, 9.11], [2.109, 6.927, 8.848], [10.08, 1.79, 8.704], [6.184, 6.686, 10.856], [6.416, 6.373, 9.318], [4.412, 10.348, 8.667], [3.906, 3.559, 8.187], [4.159, 0.345, 7.131], [7.728, 9.648, 12.815], [5.782, 7.945, 12.976], [9.396, 4.462, 7.428], [4.395, 2.672, 13.041], [4.231, 1.123, 10.96], [6.806, 7.455, 6.822], [1.114, 6.364, 7.716], [6.284, 1.548, 9.201], [2.072, 2.208, 9.304], [2.573, 7.153, 5.686], [4.028, 4.717, 9.308], [5.128, 5.672, 8.655], [8.706, 3.312, 12.613], [10.106, 8.157, 9.986], [6.64, 1.864, 7.636], [7.368, 5.939, 6.566], [0.074, 3.476, 10.677], [0.977, 1.136, 12.644], [10.37, 5.237, 12.729], [9.028, 10.331, 12.064], [9.496, 8.738, 6.894], [3.752, 9.564, 6.238], [1.523, 3.654, 7.195], [4.039, 1.122, 12.563], [0.589, 2.134, 9.902], [4.512, 4.077, 10.724], [0.493, 5.216, 5.499], [7.898, 6.256, 12.864], [6.892, 3.44, 7.359], [0.686, 2.68, 13.115], [9.544, 8.254, 8.455], [1.056, 6.641, 6.124], [9.526, 6.955, 10.914], [9.602, 9.49, 10.808], [0.808, 1.015, 11.046], [3.296, 7.754, 8.103], [2.926, 1.389, 6.977], [8.011, 1.134, 7.238], [10.231, 0.194, 13.16], [5.275, 3.713, 12.088], [10.473, 7.84, 5.941], [5.292, 7.533, 6.206], [9.605, 1.288, 7.21], [10.063, 10.273, 6.829], [5.276, 0.45, 9.896], [0.107, 3.94, 6.491], [7.954, 8.522, 6.352], [10.096, 2.412, 6.102], [6.38, 6.486, 12.436], [5.836, 2.345, 20.802], [5.903, 0.53, 18.971], [1.961, 4.039, 22.684], [8.68, 0.538, 24.066], [7.088, 2.353, 19.101], [4.679, 7.544, 22.491], [3.434, 0.54, 24.076], [6.094, 2.29, 22.966], [8.297, 7.618, 18.802], [1.804, 9.204, 19.152], [1.86, 2.346, 19.209], [9.931, 4.042, 22.48], [0.575, 2.31, 20.844], [9.93, 0.541, 22.484], [4.73, 2.293, 24.442], [5.811, 9.251, 20.839], [4.679, 0.544, 22.488], [0.847, 5.79, 22.966], [8.552, 5.766, 20.446], [8.542, 9.347, 20.61], [8.338, 3.97, 18.684], [9.928, 7.541, 22.481], [1.96, 7.542, 22.686], [7.318, 1.742, 16.985], [9.978, 2.293, 24.44], [7.538, 9.291, 24.49], [7.537, 5.786, 24.495], [7.081, 9.241, 19.194], [6.094, 9.29, 22.968], [3.323, 2.288, 20.592], [8.439, 0.493, 18.598], [2.287, 2.29, 24.501], [9.642, 7.525, 20.383], [9.74, 0.531, 20.393], [3.266, 5.784, 20.536], [2.288, 9.291, 24.5], [0.569, 9.276, 20.849], [3.432, 7.54, 24.078], [7.209, 0.54, 22.674], [4.68, 4.048, 22.49], [1.959, 0.54, 22.688], [3.042, 7.522, 18.74], [0.847, 2.29, 22.97], [8.551, 2.238, 20.529], [7.164, 5.775, 18.786], [5.793, 5.792, 20.72], [9.979, 9.286, 24.44], [8.683, 7.536, 24.067], [9.651, 4.04, 20.345], [7.536, 2.288, 24.489], [4.491, 0.552, 20.39], [4.434, 7.488, 20.36], [0.846, 9.289, 22.969], [1.79, 5.814, 19.021], [7.21, 4.04, 22.676], [5.746, 7.633, 18.77], [0.523, 3.93, 18.818], [3.042, 4.044, 18.712], [7.206, 7.538, 22.682], [3.432, 4.04, 24.077], [9.978, 5.787, 24.437], [8.682, 4.037, 24.065], [0.567, 5.777, 20.733], [2.215, 9.753, 17.047], [4.729, 5.791, 24.452], [0.682, 0.538, 18.989], [2.286, 5.791, 24.497], [4.458, 4.099, 20.337], [3.308, 9.33, 20.506], [5.773, 3.977, 18.728], [4.731, 9.293, 24.446], [6.092, 5.788, 22.973], [1.276, 5.962, 16.991], [0.501, 7.632, 18.873], [4.358, 3.396, 16.224], [7.318, 9.727, 16.988], [10.129, 3.26, 16.278], [1.989, 1.752, 17.002], [8.368, 1.237, 11.512], [6.588, 2.813, 11.768], [9.271, 7.711, 16.127], [3.494, 5.842, 16.029], [1.89, 4.175, 15.532], [7.367, 5.976, 16.876], [2.475, 0.54, 17.403], [2.191, 5.357, 16.119], [4.5, 8.083, 16.39], [7.692, 0.49, 17.356], [7.886, 2.44, 11.957], [3.229, 0.659, 18.616]]}, "structure_after_r2SCAN": {"cell_angstrom": [10.5, 10.5, 30.0], "elements": "Si Si O O Si O Si O Si Si O O O O O O Si O O Si O O Si O O O O O Si O O O O Si O O Si Si O O Si O Si Si O O Si Si O O O O O O Si O O O O O O O Si O O Si O Si Si O O Si O O O Hf Hf O Hf Hf O Hf Hf O O O O O O Hf O O O O O O O O O Hf Hf O O O Hf Hf O O O Hf O O O O Hf O Hf O O Hf Hf O Hf Hf Hf Hf O O O O O Hf O Hf O O O O O Hf O O O Hf O O Ra O Ra O O O Ra O O O B B Ra B B O", "tags": "101011110001111000100001101100000001100111100011101010011100011000010001112212221112122122111221222121121112122221211122121121211122221121211122111111111111111111", "positions_angstrom": [[10.272, 3.777, 12.176], [3.743, 7.962, 6.539], [10.075, 7.846, 13.326], [6.683, 7.696, 8.434], [9.524, 6.692, 12.444], [1.244, 7.91, 9.825], [6.197, 9.502, 12.378], [2.716, 5.623, 9.608], [7.82, 4.75, 7.592], [2.595, 2.684, 7.868], [5.491, 1.182, 6.705], [2.545, 0.82, 13.028], [5.647, 5.122, 12.862], [5.132, 10.537, 13.135], [6.016, 9.794, 10.779], [7.615, 5.301, 9.11], [2.109, 6.927, 8.848], [10.08, 1.79, 8.704], [6.188, 6.692, 10.847], [6.416, 6.373, 9.318], [4.412, 10.348, 8.667], [3.906, 3.559, 8.187], [4.159, 0.345, 7.131], [7.762, 9.718, 12.77], [5.846, 7.992, 12.935], [9.396, 4.462, 7.428], [4.444, 2.702, 13.009], [4.232, 1.137, 10.94], [6.806, 7.455, 6.822], [1.114, 6.364, 7.716], [6.284, 1.548, 9.201], [2.072, 2.208, 9.304], [2.573, 7.153, 5.686], [4.028, 4.717, 9.308], [5.128, 5.672, 8.655], [8.721, 3.392, 12.476], [10.121, 8.17, 9.974], [6.64, 1.864, 7.636], [7.368, 5.939, 6.566], [0.112, 3.533, 10.605], [1.004, 1.203, 12.646], [10.391, 5.29, 12.659], [9.081, 10.365, 12.038], [9.496, 8.738, 6.894], [3.752, 9.564, 6.238], [1.523, 3.654, 7.195], [4.066, 1.165, 12.547], [0.591, 2.152, 9.896], [4.531, 4.087, 10.711], [0.493, 5.216, 5.499], [7.954, 6.308, 12.811], [6.892, 3.44, 7.359], [0.712, 2.757, 13.055], [9.544, 8.254, 8.455], [1.056, 6.641, 6.124], [9.501, 6.939, 10.81], [9.642, 9.512, 10.781], [0.809, 1.052, 11.048], [3.296, 7.754, 8.103], [2.926, 1.389, 6.977], [8.011, 1.134, 7.238], [10.266, 0.241, 13.15], [5.328, 3.722, 12.054], [10.473, 7.84, 5.941], [5.292, 7.533, 6.206], [9.605, 1.288, 7.21], [10.063, 10.273, 6.829], [5.275, 0.457, 9.894], [0.107, 3.94, 6.491], [7.954, 8.522, 6.352], [10.096, 2.412, 6.102], [6.426, 6.523, 12.428], [6.242, 3.348, 20.253], [6.293, 1.523, 18.444], [2.378, 5.025, 22.129], [9.098, 1.524, 23.511], [7.5, 3.342, 18.579], [5.096, 8.53, 21.935], [3.851, 1.526, 23.52], [6.512, 3.275, 22.41], [8.744, 8.639, 18.25], [2.246, 10.201, 18.649], [2.257, 3.346, 18.615], [10.348, 5.028, 21.924], [0.993, 3.306, 20.282], [10.347, 1.527, 21.928], [5.147, 3.279, 23.887], [6.238, 10.209, 20.269], [5.097, 1.53, 21.932], [1.264, 6.776, 22.41], [8.99, 6.761, 19.866], [8.954, 10.348, 20.056], [8.775, 4.91, 18.199], [10.346, 8.527, 21.925], [2.377, 8.528, 22.13], [7.683, 2.757, 16.441], [10.395, 3.278, 23.884], [7.955, 10.277, 23.934], [7.954, 6.772, 23.939], [7.5, 10.22, 18.623], [6.512, 10.276, 22.412], [3.736, 3.258, 19.987], [8.817, 1.502, 18.051], [2.704, 3.276, 23.946], [10.076, 8.53, 19.828], [10.134, 1.525, 19.839], [3.693, 6.771, 19.976], [2.705, 10.277, 23.945], [0.985, 10.252, 20.303], [3.849, 8.526, 23.522], [7.626, 1.526, 22.119], [5.097, 5.033, 21.935], [2.377, 1.526, 22.132], [3.473, 8.532, 18.215], [1.264, 3.276, 22.414], [8.956, 3.209, 20.02], [7.666, 6.762, 18.211], [6.214, 6.776, 20.205], [10.396, 10.272, 23.885], [9.1, 8.522, 23.511], [10.087, 5.014, 19.811], [7.953, 3.274, 23.933], [4.881, 1.526, 19.843], [4.888, 8.459, 19.801], [1.263, 10.275, 22.413], [2.221, 6.8, 18.47], [7.627, 5.026, 22.12], [6.206, 8.56, 18.197], [0.947, 4.946, 18.285], [3.465, 5.034, 18.167], [7.623, 8.524, 22.127], [3.849, 5.026, 23.521], [10.396, 6.773, 23.882], [9.1, 5.023, 23.509], [0.997, 6.777, 20.19], [2.498, 10.723, 16.477], [5.146, 6.777, 23.896], [1.074, 1.515, 18.452], [2.704, 6.777, 23.941], [4.892, 5.092, 19.772], [3.729, 10.301, 20.024], [6.219, 4.999, 18.177], [5.148, 10.278, 23.891], [6.51, 6.774, 22.418], [1.688, 6.94, 16.434], [0.929, 8.622, 18.323], [4.693, 4.304, 15.759], [7.679, 10.745, 16.447], [10.26, 4.808, 15.819], [2.451, 2.734, 16.491], [8.438, 1.269, 11.457], [6.612, 2.795, 11.7], [9.967, 8.858, 15.793], [3.915, 6.797, 15.523], [2.259, 5.197, 14.909], [8.204, 6.819, 16.369], [2.814, 1.486, 16.87], [2.613, 6.326, 15.543], [4.801, 9.1, 15.916], [8.046, 1.505, 16.814], [7.925, 2.467, 11.882], [3.596, 1.502, 18.085]]}, "run_times": ["melt and quench of 2 cells with the learned potential PET-MAD, 64 runs (162 atoms): 3,363 to 5,382 s each on 4 vCPUs (AMD EPYC).", "r²SCAN relaxation, 128 runs (162 atoms): 277 to 1,927 s each on 16 vCPUs (AMD EPYC, Intel Xeon).", "HSE06 single point, 4 runs (162 atoms): 402 to 919 s each on 16 vCPUs (AMD EPYC, Intel Xeon)."]}